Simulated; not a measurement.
{"formula": "LaRuSi2", "space_group": "P2_1/m", "property": "surface energy and work function", "of": {"face": "(1 0 0)", "termination": "La, with Si at 0.34 Å beneath it as cut"}, "method": {"name": "r²SCAN on a slab", "program": "dft", "known_error": "In our r²SCAN tests, work functions were 0.2 eV too low on average and up to 0.7 (37 faces of 16 crystals), and five elements' mean surface energies within 21% of measurement; compounds' are untested."}, "notes": ["The surface stress is rough: in our test on one face of a metal, it went from 0.8 to 1.9 N/m with the mesh and the thickness.", "The slab is bare and stoichiometric. A learned potential (PET-OMat) chose its cut and starting positions, from which r²SCAN relaxed it. A reconstruction may have been missed, and no other thickness was tried."], "values": {"surface_energy_J_per_m2": 1.37, "work_function_eV": 2.8, "tensile_surface_stress_averaged_over_directions_N_per_m": 1.3, "outer_atoms_move_out_from_slab_middle_A": {"La": -0.25}}, "structure": {"cell": {"a": 4.54, "b": 4.121, "c": 8.388, "beta": 102.69}, "sites": [["La", "2e", 0.0927, 0.25, 0.2017], ["Ru", "2e", 0.38, 0.25, 0.6106], ["Si", "2e", 0.4616, 0.25, 0.9077], ["Si", "2e", 0.8293, 0.25, 0.5062]], "relaxed_in": "r²SCAN", "starting_structure": "a calculated one from the Materials Project", "slab": {"atoms": 24, "thickness_A": 13.3, "surface_cell": {"a": 4.12, "b": 8.39, "gamma": 90.0}}}, "ground_state": {"method": "r²SCAN", "program": "dft", "energy_above_hull_meV_per_atom": 0, "magnetic_order": "none"}, "notes_on_the_results": {"notes": ["The cut breaks 23.1 La–Si (3.05 to 3.34 Å), 11.6 La–Ru (3.58 Å), 5.8 La–La (3.89 Å), 5.8 Ru–Si (2.46 Å) and 5.8 Si–Si (2.59 Å) bonds per nm², for the two new faces together."]}, "run_times": {"this_property": ["The learned potential PET-OMat, first guess at the structure, which DFT may not use (8 atoms): 12 s on 4 vCPUs (AMD EPYC).", "The learned potential PET-OMat, screening and relaxations of candidate slabs, 3 runs (at most 112 atoms): from 22 s (1 face) to 2.4 min (15 faces) on 16 vCPUs (Intel Xeon), summing to 3.3 min.", "r²SCAN relaxation in a fixed cell, 3 runs (cell with vacuum): from 17 s (16 atoms, 72 k-points, 4 steps) to 51 s (24 atoms, 45 k-points, 6 steps) on 16 vCPUs (AMD EPYC), summing to 99 s.", "r²SCAN single point, 6 runs: from 16 s (8 atoms, 1,470 k-points) to 39 s (24 atoms, 98 k-points, cell with vacuum) on 16 vCPUs (AMD EPYC), summing to 2.5 min.", "Together these used 2.0 vCPU-hours.", "These runs were for 3 cuts of its faces together."]}}